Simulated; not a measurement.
{"formula": "Ti5Sb3N", "space_group": "P6_3/mcm", "property": "magnetic ground state among collinear orders", "method": {"name": "r²SCAN", "program": "dft", "known_error": "On metals with no moment on V to Ni or in an f shell in our tests, it told rightly whether a magnet has a net moment or is an antiferromagnet in 4 of 7, gave moments to 7 of 18 that have no magnetic order, and made weak magnets' moments several times too large. Its competing phases and elements may have used any of our builds. Put on one zero, their energies agreed within 0.13 meV per atom in nine of ten, but about one magnetic run in fifty ended in another state."}, "notes": ["The moments are spins alone, and a site's is that within a sphere whose radius is about 0.4 of its atom's shortest bond.", "A label such as Ti2 counts that element's sites, in the structure's order.", "The values with spin–orbit coupling rest on a further run, with no atom moved and the spins started along c. All the others leave it out."], "caution": "Some of these results are doubtful; see the notes after them.", "values": {"magnetic_order": "ferromagnetic", "kind_of_order_is_decided_in_this_method": false, "net_moment_μB_per_formula_unit": 0.58, "magnetisation_T": 0.045, "site_moments_μB": {"Ti2": 0.13}, "spin_polarisation_at_fermi_level_percent": -28, "with_spin_orbit": {"net_spin_moment_μB_per_formula_unit": 0.55}, "without_it_on_the_same_k_points": {"net_spin_moment_μB_per_formula_unit": 0.55}, "list_of_orders": [{"order": "parallel spins", "energy_meV_per_magnetic_atom": 0}, {"order": "no moments", "energy_meV_per_magnetic_atom": 0.3}]}, "structure": {"cell": {"a": 7.922, "c": 5.54}, "sites": [["Ti", "4d", "1/3", "2/3", 0], ["Ti", "6g", 0.2076, 0, 0.25], ["Sb", "6g", 0.5962, 0, 0.25], ["N", "2b", 0, 0, 0]], "relaxed_in": "r²SCAN", "starting_structure": "a calculated one from the Alexandria database"}, "ground_state": {"method": "r²SCAN", "program": "dft", "energy_above_hull_meV_per_atom": 49}, "notes_on_the_results": {"notes": ["By their coarse meshes of k-points, the list's energies can be several meV off.", "The polarisation is averaged over about 0.1 eV, and is negative since it favours the minority spin.", "The magnetic order is undecided, since the lowest states are too close to rank with confidence. One of them has no moments, and the values are for another. The pairs that N bridges at over 140° are Ti–N–Ti at 4.30 Å (180°). DFT often gives a metal weak moments that the real one lacks, so this one's may not be real.", "This is the lowest state found from seven collinear starts. The list's distances and energies, per magnetic atom, are from rougher runs with fewer k-points, on the structure relaxed from parallel spins. With the full k-points, and relaxed only where that promised a gain, the best other state lies 2.0 meV per magnetic atom higher. The atoms that count as magnetic here are 3/5 of the Ti."]}}